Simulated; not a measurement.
{"formula": "TiFe2Ni9", "space_group": "P4/mmm", "property": "relaxed structure and formation energy", "method": {"name": "r²SCAN", "program": "dft", "known_error": "On magnetic metals in our tests, it missed measured formation enthalpies by 0.08 eV per atom and volumes by 2% on average. Its competing phases and elements may have used any of our builds. Put on one zero, their energies agreed within 0.13 meV per atom in nine of ten, but about one magnetic run in fifty ended in another state."}, "notes": ["A learned potential took the relaxation's first steps, and DFT finished it. No distortion of lower symmetry was looked for, except any that an order of spins or orbitals brings, so the crystal may be unstable against one.", "The hull is built from a list of measured and predicted phases of these elements, in the same method. Most of those were relaxed by a learned potential and then loosely by DFT, which in a few left the potential's cell as it was.", "In our tests the cohesive energies of 22 transition metals missed by 0.4 eV per atom on average, and a compound carries its elements' errors in proportion.", "The states at the Fermi level are averaged over about 0.1 eV.", "A label such as Ni1 counts that element's sites, in the structure's order.", "The formation energy is relative to ω-Ti (lower in r²SCAN than its usual form), ferromagnetic bcc Fe and ferromagnetic fcc Ni.", "Our list of phases has no other structure of this formula, so none was compared.", "r²SCAN puts the magnetic metals Cr, Fe and Co too low in energy beside many of their compounds, so one that has been made can seem unstable, most of all where that element is among its competing phases. In our tests, the formation energies of CoSb, Co₂P, Zr₂Co, HfCo₂, FeGe, FeSi and Cr₃Si lay about 0.1 to 0.2 eV per atom above measured ones, but those of Pt's alloys with Cr or Fe (CrPt₃, FePt, FePt₃ and Fe₃Pt) lay about as far below.", "r²SCAN can give a metal moments that are too large, or that the real one lacks, and can choose the wrong order."], "caution": "Some of these results are doubtful; see the notes after them.", "values": {"formation_energy_eV_per_atom": -0.22, "energy_above_hull_meV_per_atom": 22, "cohesive_energy_eV_per_atom": 4.88, "band_gap_eV": 0.0, "states_at_fermi_level_per_eV_per_atom": 0.61, "unenhanced_sommerfeld_coefficient_mJ_per_K2_per_mol_of_atoms": 1.44, "density_g_per_cm3": 8.62, "volume_Å3_per_atom": 11.05, "magnetic_order": "ferromagnetic", "kind_of_order_is_decided_in_this_method": false, "net_moment_μB_per_formula_unit": 10.85, "dimensions_of_bonding": 3, "is_polar": false, "nearest_neighbours_Å": {"Fe–Ni": 2.48, "Ni–Ni": 2.48, "Ti–Ni": 2.5}, "neighbours": {"Ti": "12 Ni (4 at 2.50 and 8 at 2.53 Å) [cuboctahedron]", "Fe": "12 Ni (4 at 2.48, 4 at 2.49 and 4 at 2.50 Å) [cuboctahedron]", "Ni1": "4 Ti at 2.50 Å and 8 Ni at 2.53 Å [cuboctahedron]", "Ni2": "4 Fe at 2.48 Å and 8 Ni (4 at 2.49 and 4 at 2.50 Å) [cuboctahedron]", "Ni3": "8 Ni (4 at 2.48 and 4 at 2.49 Å) and 4 Fe at 2.50 Å [cuboctahedron]", "Ni4": "8 Ni (2 at 2.48, 4 at 2.50 and 2 at 2.53 Å), 2 Fe at 2.49 Å and 2 Ti at 2.53 Å [cuboctahedron]"}, "shortest_distances_of_other_pairs_Å": {"Fe–Fe": 3.47, "Ti–Ti": 3.53, "Ti–Fe": 3.57}, "lowest_mixture_of_other_formulas": [{"formula": "FeNi3", "space_group": "Pm-3m", "share_of_atoms": 0.667, "formation_energy_eV_per_atom": -0.13, "structure_is_from": "the Materials Project"}, {"formula": "TiNi3", "space_group": "P6_3/mmc", "share_of_atoms": 0.333, "formation_energy_eV_per_atom": -0.465, "structure_is_from": "the Materials Project"}], "energy_above_that_mixture_meV_per_atom": 22}, "structure": {"cell": {"a": 3.535, "c": 10.611}, "sites": [["Ti", "1a", 0, 0, 0], ["Fe", "2g", 0, 0, 0.3365], ["Ni", "1c", 0.5, 0.5, 0], ["Ni", "2e", 0, 0.5, 0.5], ["Ni", "2h", 0.5, 0.5, 0.3348], ["Ni", "4i", 0, 0.5, 0.1711]], "relaxed_in": "r²SCAN", "before_relaxation": {"source": "a calculated one from the Alexandria database", "space_group": "P4/mmm", "cell": {"a": 3.566, "c": 10.712}, "sites": [["Ti", "1a", 0, 0, 0], ["Fe", "2g", 0, 0, 0.3363], ["Ni", "1c", 0.5, 0.5, 0], ["Ni", "2e", 0, 0.5, 0.5], ["Ni", "2h", 0.5, 0.5, 0.3348], ["Ni", "4i", 0, 0.5, 0.171]]}}, "notes_on_the_results": {"notes": ["The relaxed crystal is itself among the listed phases, one from Alexandria.", "The magnetic order is undecided, since the lowest states are too close to rank with confidence."]}, "run_times": {"relaxation_and_ground_state": ["The learned potential PET-OMat, first guess at the structure, which DFT may not use (12 atoms): 11 s on 4 vCPUs (AMD EPYC).", "r²SCAN single point, 5 runs (12 atoms): from 12 s (256 k-points, light settings) to 27 s (256 k-points, spin-polarised, light settings) on 4 vCPUs (AMD EPYC), summing to 92 s.", "r²SCAN single point, 14 runs (spin-polarised): from 12 s (24 atoms, 128 k-points, light settings) to 53 s (48 atoms, 64 k-points, light settings) on 16 vCPUs (AMD EPYC), summing to 5.8 min.", "r²SCAN relaxation (12 atoms, 288 k-points, spin-polarised, 5 steps): 17 s on 16 vCPUs (AMD EPYC).", "r²SCAN single point with band energies (12 atoms, 784 k-points, bands at 164 k-points, spin-polarised): 25 s on 16 vCPUs (AMD EPYC).", "Together these used 1.8 vCPU-hours."]}}